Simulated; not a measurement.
{"formula": "SnBrCl", "space_group": "Pnma", "property": "Raman spectrum", "method": {"name": "harmonic modes at Γ, from force constants by displacements in r²SCAN+rVV10, and Born charges and Raman tensors by perturbation theory in r²SCAN, with Placzek's formula for a powder's areas at 532 nm and 300 K, off resonance", "program": "The DFT code, with our own scripts for the modes, their symmetries and their areas", "known_error": "In our tests on 40 insulators, half of 110 measured Raman lines were met within 1.4%, and nine in ten within 7%; the line of largest area was the one that is measured strongest in 8 of 10 crystals (whose spectra we took from memory), and no efficiency was set against a measured one."}, "notes": ["Strongest means of largest area. Widths aren't calculated, and a narrow line may stand taller.", "Only a few kinds of bond are examined in naming a mode's motion, so it may also stretch others.", "The values leave out spin–orbit coupling.", "The remaining notes are on the crystal's structure and ground state.", "The gap of a halide in r²SCAN+rVV10 is typically 25 to 35% too narrow, by our tests."], "caution": "Some of these results are doubtful; see the notes after them.", "structure": {"cell": {"a": 8.3, "b": 4.18, "c": 9.817}, "sites": [["Sn", "4c", 0.1406, 0.25, 0.162], ["Br", "4c", -0.0038, 0.25, 0.6736], ["Cl", "4c", 0.3489, 0.25, 0.445]], "relaxed_in": "r²SCAN+rVV10", "starting_structure": "a calculated one from the Materials Cloud three-dimensional crystals database, as copied in the data set Massive Atomic Diversity"}, "values": {"lines_allowed_by_symmetry": 18, "strongest_line_cm-1": 90, "strongest_line_percent_of_area": 30, "strongest_line_efficiency_1e-9_per_cm_per_sr": 1300, "total_efficiency_1e-9_per_cm_per_sr": 4400, "lines": [{"frequency_cm-1": 24, "symmetry": "B1g", "area_percent_of_strongest": null, "kinetic_energy_and_motion": "Sn 96%"}, {"frequency_cm-1": 32, "symmetry": "B3g", "area_percent_of_strongest": null, "kinetic_energy_and_motion": "Sn 95%"}, {"frequency_cm-1": 36, "symmetry": "Ag", "area_percent_of_strongest": null, "kinetic_energy_and_motion": "Sn 55%, Br 42%"}, {"frequency_cm-1": 59, "symmetry": "B2g", "area_percent_of_strongest": 21, "kinetic_energy_and_motion": "Br 58%, Sn 36%"}, {"frequency_cm-1": 64, "symmetry": "Ag", "area_percent_of_strongest": 33, "kinetic_energy_and_motion": "Br 68%, Sn 29%"}, {"frequency_cm-1": 65, "symmetry": "B2g", "area_percent_of_strongest": 5, "kinetic_energy_and_motion": "Br 74%, Sn 24%"}, {"frequency_cm-1": 88, "symmetry": "B1g", "area_percent_of_strongest": 12, "kinetic_energy_and_motion": "Br 96%"}, {"frequency_cm-1": 90, "symmetry": "Ag", "area_percent_of_strongest": 100, "kinetic_energy_and_motion": "Sn 78%, Br 16%"}, {"frequency_cm-1": 98, "symmetry": "B3g", "area_percent_of_strongest": 2, "kinetic_energy_and_motion": "Br 94%"}, {"frequency_cm-1": 118, "symmetry": "B2g", "area_percent_of_strongest": 6, "kinetic_energy_and_motion": "Sn 82%"}, {"frequency_cm-1": 133, "symmetry": "Ag", "area_percent_of_strongest": 48, "kinetic_energy_and_motion": "Br 60%, Sn 29%"}, {"frequency_cm-1": 147, "symmetry": "B1g", "area_percent_of_strongest": "<1", "kinetic_energy_and_motion": "Cl 99%; stretches Sn–Cl"}, {"frequency_cm-1": 149, "symmetry": "B3g", "area_percent_of_strongest": 8, "kinetic_energy_and_motion": "Cl 98%; stretches Sn–Cl"}, {"frequency_cm-1": 150, "symmetry": "Ag", "area_percent_of_strongest": 27, "kinetic_energy_and_motion": "Cl 85%; stretches Sn–Cl"}, {"frequency_cm-1": 152, "symmetry": "B2g", "area_percent_of_strongest": 3, "kinetic_energy_and_motion": "Cl 53%, Br 24%, Sn 23%; stretches Sn–Cl"}, {"frequency_cm-1": 173, "symmetry": "B2g", "area_percent_of_strongest": 11, "kinetic_energy_and_motion": "Cl 39%, Br 36%, Sn 24%"}, {"frequency_cm-1": 204, "symmetry": "Ag", "area_percent_of_strongest": 52, "kinetic_energy_and_motion": "Cl 93%; stretches Sn–Cl"}, {"frequency_cm-1": 216, "symmetry": "B2g", "area_percent_of_strongest": "<1", "kinetic_energy_and_motion": "Cl 89%; stretches Sn–Cl"}], "optical_modes_by_where_symmetry_allows_them": {"Raman": "6Ag + 3B1g + 6B2g + 3B3g", "infrared": "5B1u + 2B2u + 5B3u", "neither Raman nor infrared": "3Au"}, "mean_electronic_permittivity": 5.16}, "ground_state": {"method": "r²SCAN+rVV10", "program": "dft", "energy_above_hull_meV_per_atom": 0, "magnetic_order": "none"}, "notes_on_the_results": {"notes": ["Its lines under 50 cm⁻¹ aren't counted among the strongest, in the shares or in the efficiencies. They lie close to the laser's own line, and their areas go nearly as the inverse square of an unsure frequency. As calculated, and in percent of the strongest line above 50 cm⁻¹, those areas are 49 at 24, 9 at 32 and 2 at 36 cm⁻¹.", "In the vibration at 90 cm⁻¹, with the largest move of an atom taken as 0.1 Å, the first-order changes of length include +0.02 to +0.07 Å for Sn–Cl (2.64 to 2.99 Å long, and changing most at 2.64).", "With a least direct gap of only 2.93 eV in r²SCAN+rVV10, the Raman strengths are rough, and in our test a gap of 1.2 eV gave ZnO the wrong strongest line. They grow fast as a gap narrows, so any error in the gap shows in them, and a laser of 2.33 eV that is near the real gap, or above it, gives other strengths, by resonance.", "A separate calculation of its harmonic spectrum, by frozen waves, found no imaginary mode at its own wavevectors."]}, "run_times": {"this_property": ["r²SCAN+rVV10 finite-difference Γ-point phonons with their ground state (12 atoms, 60 k-points): 58 s on 16 vCPUs (AMD EPYC).", "r²SCAN DFPT permittivity and Born charges with their ground state (12 atoms, 60 k-points, further k-points of its own for the field's response): 76 s on 4 vCPUs (Intel Xeon Platinum 8488C).", "r²SCAN DFPT Raman tensors and χ⁽²⁾ with their ground state (12 atoms, 54 k-points, further k-points of its own for the field's response): 73 s on 16 vCPUs (Intel Xeon).", "Together these used 40 vCPU-minutes."]}}